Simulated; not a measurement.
{"formula": "Gd2US5", "space_group": "Pnma", "property": "surface energy and band edges", "of": {"face": "(0 0 1)", "termination": "S, with S at 0.22 Å and 2 S at 0.32 Å beneath it as cut"}, "method": {"name": "r²SCAN on a slab", "program": "dft", "known_error": "Magnets with a gap are untested, and on ten faces of other crystals ionisation energies were on average 0.8 eV too low in r²SCAN and 0.4 eV off in HSE06, and up to 1.7 and 1.1 too low."}, "notes": ["The slab was started in the crystal's magnetic order, and no other was tried at the face.", "Its f electrons can settle in other orbitals than the crystal's, which isn't checked directly. In our tests that moved a metal's surface energy by about 0.1 J/m², and made an oxide's far too high.", "The moments are sizes, for each element's outermost atoms, however deep those lie. Each is within a sphere whose radius is about 0.4 of its atom's shortest bond, so a change in that bond at the face changes the value by that alone.", "The cut breaks 12.7 Gd–S (2.82 to 3.07 Å) and 2.1 U–S (2.86 Å) bonds per nm², for the two new faces together.", "The slab's atoms weren't shaken in DFT, so any distortion that orders the orbitals at the face may have been missed. In our tests with a U on six faces whose ions have a choice of orbitals, shaking lowered two surface energies, by 12 and 23%.", "The slab is bare and stoichiometric. A learned potential (PET-OMat, with Tb for Gd) chose its cut and starting positions, from which r²SCAN relaxed it, with its middle held. A reconstruction may have been missed.", "The remaining notes are on the crystal's structure and ground state.", "A partly filled 5f shell has several states in r²SCAN, and a calculation can end in one that is up to 0.1 eV per atom above the lowest, with another gap and another ranking of the magnetic orders.", "The ground state's moments on uranium are the spins alone, without the orbital moments that spin–orbit coupling brings. The real moments on uranium, and their order, may be quite different, or they may vanish.", "r²SCAN puts the filled 5f levels of uranium too high and the empty ones too low, so the real gap may be much wider than r²SCAN's.", "With spin–orbit coupling a gap in r²SCAN is usually too narrow, so it needn't be nearer the real one than the gap without.", "r²SCAN can choose the wrong magnetic order, or give one to a crystal that really has none."], "caution": "Some of these results are doubtful; see the notes after them.", "values": {"surface_energy_J_per_m2": 0.47, "ionisation_energy_eV": 5.15, "electron_affinity_eV": 4.9, "gap_at_face_eV": 0.25, "tensile_surface_stress_averaged_over_directions_N_per_m": 1.4, "outer_atoms_move_out_from_slab_middle_A": {"S": -0.09}, "moment_within_spheres_of_topmost_atoms_μB": {"U": 1.8, "Gd": 6.97}, "their_moment_within_spheres_in_the_crystal_μB": {"U": 1.85, "Gd": 6.99}}, "structure": {"cell": {"a": 11.763, "b": 8.013, "c": 7.449}, "sites": [["Gd", "8d", 0.1784, 0.0011, 0.0153], ["U", "4c", 0.489, 0.25, 0.0768], ["S", "4c", 0.2164, 0.25, 0.2973], ["S", "4c", 0.3149, 0.25, 0.8264], ["S", "4c", 0.4996, 0.25, 0.4604], ["S", "8d", 0.0998, 0.0436, 0.6601]], "relaxed_in": "r²SCAN", "starting_structure": "a calculated one from the Materials Project", "slab": {"atoms": 96, "thickness_A": 22.3, "surface_cell": {"a": 8.01, "b": 11.76, "gamma": 90.0}}}, "ground_state": {"method": "r²SCAN", "program": "dft", "energy_above_hull_meV_per_atom": 0, "magnetic_order": "ferrimagnetic", "kind_of_order_is_decided_in_this_method": false}, "notes_on_the_results": {"notes": ["A calculation of the band edges in HSE06 failed.", "The values leave out spin–orbit coupling, which takes the crystal's gap from 0.25 to 0.00 eV, and can move both band edges. If it inverts the bands, the real face may have states that cross the gap.", "The remaining notes are on the crystal's structure and ground state.", "The magnetic order is undecided, since the lowest states are too close to rank with confidence.", "The gap depends on the order: in r²SCAN and on the same k-points, another state, with opposed spins and no net moment, has a gap that is 0.13 eV wider."]}, "run_times": {"this_property": ["The learned potential PET-OMat, first guess at the structure, which DFT may not use (32 atoms): 9 s on 4 vCPUs (AMD EPYC).", "The learned potential PET-OMat, screening and relaxations of candidate slabs, 4 runs: from 69 s (at most 96 atoms, 1 face) to 7.8 min (at most 96 atoms, 13 faces) on 16 vCPUs (AMD EPYC), summing to 13 min.", "r²SCAN relaxation in a fixed cell, 8 runs (spin-polarised, cell with vacuum): from 4.8 min (32 atoms, 9 k-points, 7 steps) to 27 min (96 atoms, 6 k-points, 6 steps) on 16 vCPUs, summing to 93 min.", "r²SCAN single point, 14 runs (spin-polarised): from 68 s (32 atoms, 60 k-points) to 14 min (64 atoms, 16 k-points, cell with vacuum) on 16 vCPUs (Intel Xeon), summing to 81 min.", "r²SCAN single point with band energies, 6 runs (spin-polarised): from 55 s (32 atoms, 18 k-points, bands at 1 k-point) to 23 min (96 atoms, 8 k-points, bands at 17 k-points, cell with vacuum) on 16 vCPUs (Intel Xeon), summing to 67 min.", "HSE06 single point, 2 runs (32 atoms, 18 k-points, spin-polarised): 23 to 27 min each on 32 vCPUs (Intel Xeon).", "PBEsol+U single point, 2 runs (32 atoms, 4 k-points, spin-polarised): 1.7 to 3.0 min each on 4 vCPUs (AMD EPYC).", "PBEsol+U search for the lowest filling of the orbitals (32 atoms, 4 k-points, spin-polarised, light settings): 6.3 min on 4 vCPUs (AMD EPYC).", "HSE06 single point, with its SCF unconverged, 4 runs (64 atoms, spin-polarised, cell with vacuum): from 45 min (4 k-points) to 84 min (6 k-points) on 32 vCPUs (Intel Xeon), summing to 3.9 h.", "HSE06 single point, with its SCF unconverged, 2 runs (32 atoms, 6 k-points, spin-polarised, cell with vacuum): 11 to 14 min each on 16 vCPUs (Intel Xeon).", "Together these used 227 vCPU-hours.", "These runs were for 4 cuts of its faces together."]}}